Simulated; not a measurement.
{"formula": "Ag2GeS3", "space_group": "Cmc2_1", "property": "point defect", "of": {"defect": "N on S's site", "site": ["S", "4a", 0, 0.3592, 0.8348]}, "method": {"name": "r²SCAN supercell at one k-point, searched from several starting structures in PBEsol, corrected for its size, and set against HSE06's band edges", "program": "VASP 6.6.1, with our DFT code for the band edges and the permittivity, and pydefect 0.10.1 for the correction", "known_error": "Twenty-four acceptors' levels were 0.26 eV from measured ones on average, and mostly too deep; formation energies were 0.5 eV off for Schottky and Frenkel pairs, nearly all in halides, and a like calculation of neutral oxygen vacancies was 0.8 eV off."}, "notes": ["Only the nearest neighbours are listed, so longer bonds may be left out.", "The remaining notes are on the crystal's structure and ground state.", "r²SCAN puts Cu's and Ag's filled d levels too high, so such a compound's gap is typically 0.6 to 1.1 eV too narrow, and can close."], "caution": "Some of these results are doubtful; see the notes after them.", "values": {"stable_charges": null, "transition_levels": null, "formation_energy_with_fermi_level_at_valence_band_top_eV": null, "formation_energy_with_fermi_level_in_mid_gap_eV": null}, "structure": {"cell": {"a": 11.814, "b": 7.04, "c": 6.451}, "sites": [["Ag", "8b", 0.1549, 0.1475, 0], ["Ge", "4a", 0, 0.3407, 0.4713], ["S", "4a", 0, 0.3592, 0.8348], ["S", "8b", 0.1565, 0.1956, 0.3889]], "relaxed_in": "r²SCAN", "starting_structure": "a calculated one from the Materials Project"}, "ground_state": {"method": "r²SCAN", "program": "our DFT code", "energy_above_hull_meV_per_atom": 5, "magnetic_order": "none"}, "notes_on_the_results": {"notes": ["Charges from +1 to −1 were calculated, in a supercell of 48 atoms whose images lie 9.5 Å apart. There, at one mean-value k-point, away from Γ, VASP relaxed seven defect structures with PBEsol, and then, with r²SCAN, the best at each charge that the defect held. A relaxation stops, often at its first step in the second functional, once it is predicted to gain under 4 meV more in the first or 8 meV in the second, and that gain is counted. One that runs out of steps may have up to 50 meV left. The size correction (after Kumagai and Oba) uses a static permittivity of 9.7 to 11.6 by axis. Of two sites it is on the one that is lowest at a charge of −1, by 0.88 eV in PBEsol. Its other charges were started only there, and on another site its levels may differ.", "The band edges are HSE06's, by our DFT code, 1.6 eV apart. Aligned by the mean electrostatic potential, HSE06's valence-band top lies 0.50 eV below r²SCAN's, and its conduction-band bottom 0.20 eV above r²SCAN's, whose gap is 0.94 eV with the supercell's settings. Unless it is said below, a deep level stays put while those edges move, so its depth changes by that edge's shift.", "The defect's levels aren't settled, since at a charge of +1 the whole cell rearranged. Started from the same rearrangement, the perfect supercell gains nothing that matters in PBEsol, so the rearrangement is the defect's own, and reaches too far for this cell.", "The study goes on without counting those runs of the defect, so none of the numbers below is settled. That leaves no calculated state at a charge of +1, though one there may be stable. It may lie far lower, so any formation energy below may be far too high, and any charge beyond those that were calculated is a guess. As the Fermi level rises through the gap, the defect's charge goes from 0 to −1. (0/−1) is shallow: no deeper state of its hole was found, and a hydrogen-like model with a calculated band mass of 0.92 free-electron masses binds it by roughly 0.12 eV.", "At a charge of −1, it has 2 Ge at 1.86 Å and 2 Ag at 2.35 Å, where S had 2 Ge at 2.29 to 2.35 Å and 2 Ag at 2.59 Å, and lies 0.3 Å off the site.", "Formation energy, not settled: 2.19 eV with the Fermi level in mid-gap (2.89 eV at the valence-band top and 1.37 eV at the conduction-band bottom), under the conditions of growth that favour the defect most, with chemical potentials, counted from the elements at 0 K, of −1.03 eV for N and −0.57 eV for S, in equilibrium with elemental Ag, N₂ gas at 1000 K and 1 bar and solid GeS₂ from the Materials Project.", "At a charge of +1 at least one starting structure didn't settle, or rearranged the whole cell, and is left out.", "These further numbers aren't settled. A state at a charge of +1 isn't counted, since the whole cell rearranged. If it is counted, then by r²SCAN's own states, at +1 and −1, the uncounted state at a charge of +1 misses being stable by 0.36 eV.", "The remaining notes are on the crystal's structure and ground state.", "The crystal lies 5 meV per atom above another structure of this formula, one from our own calculations in space group Cc."]}, "run_times": {"this_property": ["Our DFT code, r²SCAN single point (12 atoms, 36 k-points): 9 s on 4 vCPUs (AMD EPYC).", "Our DFT code, HSE06 single point with band energies (12 atoms, 64 k-points, bands at 1 k-point): 72 s on 16 vCPUs (AMD EPYC).", "Our DFT code, r²SCAN single point with band energies (12 atoms, 105 k-points, bands at 4 k-points): 18 s on 4 vCPUs (AMD EPYC).", "Our DFT code, r²SCAN DFPT Γ-point phonons, permittivity and Born charges with their ground state (12 atoms, 96 k-points, further k-points of its own for the field's response): 1.7 min on 16 vCPUs (AMD EPYC).", "pydefect, finite-size charge corrections, 7 runs: 2 s each on 4 vCPUs (Intel Xeon), summing to 14 s.", "Its runs, timed or not, include those on the perfect crystal, and any on an element, but not those behind its hull of competing phases."]}}